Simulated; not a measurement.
{"formula": "Sr2SnS4", "space_group": "Ama2", "property": "point defect", "of": {"defect": "Sn on Sr's site", "site": ["Sr", "4b", 0.25, 0.1912, 0.4607]}, "method": {"name": "HSE06 supercell at one k-point, with the atoms held where r²SCAN+rVV10 left them after a search in PBEsol, and corrected for its size", "program": "VASP 6.6.1, with our DFT code for the band gap and the permittivities, and pydefect 0.10.1 for the correction"}, "notes": ["Charges from +2 to 0 were calculated, in a supercell of 56 atoms whose images lie 12.3 Å apart. There, at one mean-value k-point, away from Γ, VASP relaxed 13 defect structures with PBEsol, and then, with r²SCAN+rVV10, the best at each charge that the defect held. A relaxation stops, often at its first step in the second functional, once it is predicted to gain under 4 meV more in the first or 8 meV in the second, and that gain is counted. One that runs out of steps may have up to 50 meV left. The size correction (after Kumagai and Oba) uses a static permittivity of 10.5 to 11.2 by axis. Of two sites it is on the one that is lowest at a charge of +2, by 0.12 eV in PBEsol. Its other charges were started only there, and on another site its levels may differ.", "Only the nearest neighbours are listed, so longer bonds may be left out.", "The remaining notes are on the crystal's structure and ground state.", "The gap in r²SCAN+rVV10 is typically 20 to 30% too narrow, by our tests."], "caution": "Some of these results are doubtful; see the notes after them.", "structure": {"cell": {"a": 9.981, "b": 10.312, "c": 7.269}, "sites": [["Sr", "4a", 0, 0, 0], ["Sr", "4b", 0.25, 0.1912, 0.4607], ["Sn", "4b", 0.25, 0.2773, 0.9725], ["S", "4b", 0.25, 0.0701, 0.8145], ["S", "4b", 0.25, 0.4396, 0.7378], ["S", "8c", 0.0546, 0.2742, 0.1646]], "relaxed_in": "r²SCAN+rVV10", "starting_structure": "a measured one from the Crystallography Open Database"}, "values": {"host_band_gap_eV": 3.61, "stable_charges": [2, 0], "further_charges_may_be_stable": true, "transition_levels": [{"charges": "+2/0", "above_valence_band_eV": 0.91, "below_conduction_band_eV": 2.7}]}, "ground_state": {"method": "r²SCAN+rVV10", "program": "our DFT code", "energy_above_hull_meV_per_atom": 20, "magnetic_order": "none"}, "notes_on_the_results": {"notes": ["VASP then ran HSE06 on three of the defect's structures and on the perfect cell, with the atoms held. Those are the states that were stable in r²SCAN or might become so, and the hybrid hasn't tested any other charge. The valence-band top is the perfect cell's highest level, moved by r²SCAN's step from its k-point to the true top, and the gap of 3.6 eV is HSE06's by our DFT code. These values leave out spin–orbit coupling, which narrows the ground state's gap by 0.02 eV.", "As the Fermi level rises through the gap, the defect's charge goes from +2 to 0. (+2/0) lies 0.91 eV above the valence-band top and 2.70 eV below the conduction-band bottom. It takes more than one electron at once, but there the charge +1 lies 0.03 eV higher, so near that a negative U isn't shown. No negative state was found to be stable in the gap.", "Counting from the valence-band top, the study from r²SCAN+rVV10's energies, in the same gap, has (+2/+1) at 0.86 eV; (+1/0) at 0.90 eV.", "At a charge of +2, it has 5 S at 2.50 to 2.69 Å, where Sr had 7 S at 2.86 to 3.40 Å (of which 2 S are now 3.82 to 4.13 Å away), and lies 0.7 Å off the site, and one S atom has moved 0.9 Å towards the defect's site. At a charge of 0, it has 6 S at 2.73 to 3.58 Å, where Sr had 7 S at 2.86 to 3.40 Å (of which 1 S is now 3.51 Å away).", "No run was made at a negative charge, since the search stops where PBEsol shows no level of the defect's own for more electrons, so such a state isn't ruled out.", "HSE06 often makes so wide a gap too narrow, by a few tenths of an eV or, in the widest, by over 2 eV, so levels may lie further from one edge or both than is given, and one just inside the true gap may be missed."], "on_the_method": {"known_error": "This sort of defect wasn't checked systematically, but donors' levels deeper than 0.1 eV were 0.3 eV from measured ones on average, and anion vacancies' 0.5 eV."}}, "run_times": {"this_property": ["Our DFT code, r²SCAN single point, 2 runs (14 atoms): 14 s (32 k-points) and 26 s (108 k-points) on 4 vCPUs (AMD EPYC).", "Our DFT code, r²SCAN single point with band energies (14 atoms, 32 k-points, bands at 55 k-points): 16 s on 16 vCPUs (AMD EPYC).", "Our DFT code, r²SCAN single point with band energies (14 atoms, 32 k-points, bands at 15 k-points): 21 s on 4 vCPUs (AMD EPYC).", "Our DFT code, HSE06 single point with band energies (14 atoms, 18 k-points, bands at 2 k-points): 54 s on 16 vCPUs (AMD EPYC).", "Our DFT code, r²SCAN single point with band energies (14 atoms, 63 k-points, bands at 4 k-points): 15 s on 4 vCPUs (AMD EPYC).", "Our DFT code, r²SCAN DFPT Γ-point phonons, permittivity and Born charges with their ground state (14 atoms, 32 k-points, further k-points of its own for the field's response): 35 s on 16 vCPUs (AMD EPYC).", "pydefect, finite-size charge corrections, 11 runs: 2 to 3 s each on 4 vCPUs, summing to 23 s.", "Its runs, timed or not, include those on the perfect crystal, and the semilocal search for the defect's structures."]}}